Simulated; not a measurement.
{"material": "amorphous Ti₅₇Zr₂₃Pb₂₀ oxide", "nominal_atomic_percent": {"O": 64.29, "Pb": 7.14, "Ti": 20.36, "Zr": 8.21}, "how_its_cells_were_made": "The learned potential PET-MAD-S 1.6 cooled 6 melts of about 98 atoms (starting temperature 3400 to 4100 K) at 75 to 89 K/ps, with its pressure corrected to DFT's, to 45% of their starting temperature, and then to 300 K in a few ps. VASP, in r²SCAN+rVV10 without spin, then relaxed each glass's atoms and volume at 0 K. Springs kept the hot anions from pairing. So fast a quench leaves more disorder than a real glass has, and the composition may really crystallise or unmix.", "cell": "Number 4 of 6. One cell's values scatter about the glass's.", "atoms_in_the_cell": {"O": 63, "Pb": 7, "Ti": 20, "Zr": 8}, "structure": {"method": "A learned potential's quench, last relaxed in r²SCAN+rVV10 by our DFT code.", "cubic_cell_side_angstrom": 10.91, "positions_angstrom": {"O": [[7.25, 3.91, 3.93], [2.31, 4.36, 3.47], [7.27, 2.43, 9.69], [10.79, 6.4, 8.74], [2.2, 1.17, 5.46], [5.37, 9.33, 2.29], [9.56, 2.51, 0.77], [8.87, 9.04, 9.53], [7.1, 1.25, 4.66], [5.84, 10.05, 7.66], [4.17, 0.06, 9.76], [9.75, 3.74, 3.4], [8.04, 10.22, 1.38], [7.05, 1.47, 7.22], [7.76, 5.86, 9.47], [4.36, 1.26, 7.11], [2.05, 7.22, 1.96], [2.98, 9.59, 6.02], [8.98, 5.1, 0.94], [7.06, 4.17, 7.7], [0.25, 10.75, 1.72], [9.97, 7.29, 0.19], [6.84, 10.75, 9.88], [9.89, 1.06, 4.25], [7.8, 1.67, 2.36], [6.14, 8.29, 10.16], [4.84, 3.02, 9.16], [2.63, 9.51, 3.34], [0.63, 2.27, 9.72], [4.73, 7.0, 1.24], [2.12, 0.81, 0.3], [0.16, 8.93, 7.14], [9.25, 6.02, 6.51], [6.85, 5.66, 5.7], [0.11, 5.71, 2.36], [0.27, 4.73, 10.74], [2.07, 7.04, 7.06], [0.59, 4.48, 7.06], [2.88, 8.68, 8.99], [7.65, 9.58, 4.31], [6.23, 4.77, 0.37], [3.94, 4.77, 6.6], [8.71, 6.45, 3.75], [8.41, 9.93, 7.21], [9.66, 4.03, 8.89], [3.16, 9.45, 0.77], [8.95, 3.28, 5.8], [0.94, 2.76, 1.64], [2.32, 4.95, 9.34], [2.95, 1.04, 2.94], [9.93, 8.46, 2.42], [7.47, 7.18, 1.51], [1.68, 10.85, 8.22], [6.93, 7.63, 7.57], [5.11, 10.68, 4.61], [9.98, 1.2, 7.66], [2.31, 2.89, 7.91], [9.66, 0.4, 10.42], [5.04, 5.52, 9.02], [0.69, 6.28, 4.96], [3.49, 6.95, 3.97], [0.59, 9.56, 10.17], [5.81, 0.76, 1.14]], "Pb": [[1.6, 6.94, 10.42], [0.7, 3.06, 4.92], [5.72, 3.38, 5.68], [4.31, 6.95, 6.25], [6.66, 7.51, 3.65], [10.04, 9.66, 4.41], [3.15, 3.03, 1.76]], "Ti": [[7.19, 9.09, 8.69], [9.57, 5.65, 10.07], [10.41, 4.01, 1.6], [9.44, 6.7, 2.01], [3.31, 10.75, 4.58], [6.31, 4.24, 9.57], [6.23, 6.63, 0.31], [3.59, 7.97, 2.43], [2.61, 1.27, 7.24], [3.72, 4.35, 8.35], [2.39, 10.22, 9.89], [2.09, 10.69, 1.88], [0.2, 1.47, 0.36], [8.59, 2.23, 3.94], [8.43, 4.93, 4.77], [1.98, 8.85, 7.34], [7.65, 6.0, 7.39], [0.28, 6.21, 6.86], [1.71, 6.05, 3.5], [0.75, 3.9, 8.96]], "Zr": [[6.62, 0.02, 2.95], [5.28, 9.88, 0.28], [5.66, 1.12, 8.74], [9.78, 9.37, 0.58], [10.16, 10.27, 8.4], [7.91, 1.22, 0.37], [8.68, 2.68, 7.72], [6.9, 10.65, 6.07]]}}, "density": {"method": "The volume that VASP's r²SCAN+rVV10 gave after the learned potential's quench.", "known_error": "It was 4% from the measured density (root mean square) in 45 oxide glasses and dense films.", "g_per_cm3": 5.3}, "thermal_conductivity": {"method": "Calculated by the harmonic theory of Allen and Feldman, in r²SCAN+rVV10 without spin, by our plane-wave PAW DFT code. That relaxed the cell's atoms again at its volume, to 0.003 eV/Å, and found its force constants by perturbation theory, at 500 eV and Γ. They were interpolated to 4×4×4 wavevectors, with the long-ranged forces of the Born charges. A mode's diffusivity sums its couplings to the others by the heat flux, and we gave that sum's delta function a Gaussian's standard deviation of 1.1 meV, which is four spacings of the lower half of the modes. The modes have Bose–Einstein statistics, and the structure is frozen at every temperature. Anharmonicity, the long free paths of sound waves, any electrons' heat and a film's interfaces are left out.", "known_error": "It usually reads low, and it failed its check on films. For about 55 bulk oxide glasses at room temperature, it gave a median 0.8 of the measured value, and 0.65 to 1.1 for eight in ten. About a quarter of those were measured as diffusivities, which we multiplied by our own heat capacities. For 19 oxide and nitride films the median was 0.8 too, but that range was 0.5 to 1.6, and it predicted the changes between one laboratory's films no better than assuming none. In–Zn and In–Ga–Zn oxides read 0.45 to 0.75, and no oxide of Hf or Zr could be checked. Other temperatures are nearly unchecked, and the cold values can be much lower still, as Si₃N₄'s was at 100 K.", "at_300_k_w_per_m_k": 0.837, "along_x_y_and_z_at_300_k_w_per_m_k": [0.778, 0.811, 0.924], "by_temperature_w_per_m_k": {"100 K": 0.376, "150 K": 0.55, "200 K": 0.679, "250 K": 0.772, "300 K": 0.837, "400 K": 0.92, "500 K": 0.966, "600 K": 0.994}}, "dielectric_response": {"method": "Perturbation theory in r²SCAN+rVV10 by our DFT code, on a shifted 2×2×2 mesh, with the ions' part from the harmonic modes at Γ. One soft mode can dominate that part in a cell.", "known_error": "These weren't themselves checked against measurements. In 356 oxide cells both constants were a median 2% above those of a method in VASP, whose static constant erred by about 25% against measured oxides. That one was 1.6 to 1.8 times too high for five of nine films with much La or Zr, and only 0.4 to 0.6 of the four highest measured constants, those of Nb₂O₅, SrTa₂O₆, LaLuO₃ and a bismuth borate.", "electronic_dielectric_constant": 5.03, "static_dielectric_constant": 25.8, "mean_born_charges_e": {"O": -2.62, "Pb": 3.22, "Ti": 5.03, "Zr": 5.24}}, "run_times": ["r²SCAN+rVV10 relaxation, perturbation theory with a field and Allen–Feldman sums in our DFT code (98 atoms): 587 s on 16 vCPUs (AMD EPYC)."]}